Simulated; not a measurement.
{"formula": "Ti4AsPN2", "space_group": "P-6m2", "property": "optical response and colour of a metal", "method": {"name": "r²SCAN", "program": "dft", "known_error": "In our tests on 21 metals, its reflectance near 633 nm missed the measured one by 4 percentage points in the median, but by 19 to 28 in copper, TiN and AuAl₂, and in an earlier test by 38 in VN."}, "notes": ["The spectrum is that of independent particles, without local fields or spin–orbit coupling. The free electrons' damping isn't calculated, but taken as 0.1 eV. The transitions between bands are smeared by 0.1 eV, and their lifetimes, which would smooth peaks and dips, are left out.", "A reflectance is a flat surface's at normal incidence, and the colour is that of its mirror reflection in daylight. They and ε are means over polarisations. The film is free-standing and has that mean ε, and the sunlight is AM1.5G. The sphere is far smaller than the wavelength, and a value for a range is a mean over photon energy. The dip is the lowest clear local minimum from 390 to 750 nm, and its place is only rough.", "The lowest plasmon is taken as the first energy at which ε₁ rises through zero with an ε₂ under 2, or under 5 if that zero is sharp. The strongest peak of energy loss can lie far higher. Over 8 eV ε₁ often grazes zero, so the plasmon can be many eV wide, and another zero could have counted. Its energy hasn't been tested against measurement."], "values": {"unscreened_plasma_energy_of_free_electrons_eV": 2.84, "polarisation_of_plasmon_and_onset": "none, as they are those of the mean ε", "lowest_plasmon_eV": 17.29, "interband_onset_eV": null, "reflectance_percent": {"450 nm": 54, "550 nm": 56, "633 nm": 55, "650 nm": 55}, "permittivity_at_633_nm": {"ε1": 1.9, "ε2": 23}, "dip_in_reflectance": {"wavelength_nm": 470, "reflectance_percent": 53}, "interband_ε2": {"0.5 eV": 62, "0.75 eV": 51, "1 eV": 38, "1.25 eV": 31, "1.5 eV": 29, "2 eV": 23, "3 eV": 15, "5 eV": 8.3}, "colour_CIELAB": {"L*": 79, "a*": 0, "b*": 1, "C*": 1}, "sunlight_absorbed_by_an_opaque_piece_percent": 42, "daylight_through_a_10_nm_film_percent": 20, "width_of_hyperbolic_range_eV": 0.0, "absorption_of_a_small_sphere_in_water_um2_per_um3": {"400 to 700 nm": 13, "700 to 1350 nm": 4.6}, "mean_interband_ε2_from_800_to_2500_nm": 41}, "structure": {"cell": {"a": 3.174, "c": 11.442}, "sites": [["Ti", "2g", 0, 0, 0.352], ["Ti", "2h", "1/3", "2/3", 0.1597], ["As", "1a", 0, 0, 0], ["P", "1d", "1/3", "2/3", 0.5], ["N", "2i", "2/3", "1/3", 0.2543]], "relaxed_in": "r²SCAN", "starting_structure": "a calculated one from the Open Quantum Materials Database"}, "ground_state": {"method": "r²SCAN", "program": "dft", "energy_above_hull_meV_per_atom": 90, "magnetic_order": "none"}, "notes_on_the_results": {"notes": ["The free electrons' plasma energy is 2.84 eV (2.9 across c and 2.8 along c). The mean ε₁ first rises through zero at 0.47 eV, but with an ε₂ of 70 that is too damped to count as a plasmon. The lowest zero that is sharp, or has little loss, is the plasmon at 17.29 eV.", "Up to 8 eV, the mean ε₂ of the transitions between bands has a local peak of 9.1 at 7.3 eV. It is already over 1 at 0.3 eV, the lowest energy that is looked at, so no onset is given. A clear window, in which it stays under 1 just above the plasmon, is looked for only where the plasmon lies under 5 eV.", "At 633 nm, depending on the polarisation, it reflects 53% across c and 57% along c, a contrast of 4 points.", "The absorption of a small sphere of it in water has no strong, clear peak between 0.5 and 5 eV, but rises to 52 μm² per μm³ by 5 eV. The sphere's plasmon needs ε₁ near −3.5 and a small ε₂.", "From 6.99 eV to 7.28 eV, ε₁ is negative for one polarisation and positive for another, and that is the widest of several such stretches. But to count as hyperbolic it has to be larger in size than ε₂ in both, and no such range is 0.05 eV wide. Within that stretch it comes nearest at 7.03 eV, where ε is 0.51 + 8.0i across c and −0.69 + 11i along c."]}, "run_times": {"this_property": ["r²SCAN single point with independent-particle optics (8 atoms, 784 k-points, 93 bands, k·p interpolation between the k-points): 71 s on 4 vCPUs (AMD EPYC)."]}}